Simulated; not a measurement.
{"formula": "C10H12Br4Cl2CuN2O", "space_group": "P-1", "property": "Bader charges", "method": {"name": "r²SCAN+rVV10, with Bader's analysis of the density", "program": "our DFT code", "known_error": "In our tests on over 100 crystals, our DFT code's and VASP's mean charges of an element differed by 0.01 e in the median, and by about 0.3 e at most, in perchlorates, where our DFT code's match a calculation with all the electrons."}, "notes": ["Sites are numbered by element in the order of the structure's list, and are given only where an element's atoms differ by 0.05 e or more.", "A Bader charge is not an oxidation state: in a salt it's usually smaller, and in an alloy it also counts how the atoms share the space.", "Our own script averages the atoms' charges, and gives any maximum of the density on a bond between two like atoms of a non-metal or metalloid to those atoms.", "The remaining notes are on the crystal's structure and ground state.", "r²SCAN binds monovalent Cu in halides too weakly against divalent Cu and the metal, by 0.3 to 0.5 eV for each Cu atom in our tests against measurement. So it makes the real CuCl, CuBr and CuI unstable, and halides with less Cu too stable.", "Without a U, the gap in r²SCAN+rVV10 of a compound with moments on an open d shell can be several times too narrow.", "r²SCAN+rVV10 can choose the wrong magnetic order, or give one to a crystal that really has none."], "caution": "The crystal's structure or ground state is in some doubt; see the notes after the results.", "structure": {"cell": {"a": 6.705, "b": 9.431, "c": 13.861, "alpha": 100.55, "beta": 89.81, "gamma": 93.37}, "sites": [["N", "2i", 0.0476, 0.112, 0.3806], ["N", "2i", 0.1922, 0.7326, 0.0564], ["H", "2i", 0.0341, 0.9846, 0.6414], ["H", "2i", 0.0088, 0.462, 0.3813], ["H", "2i", 0.1781, 0.7793, 0.6686], ["H", "2i", 0.1433, 0.5654, 0.2252], ["H", "2i", 0.1783, 0.6398, 0.0887], ["H", "2i", 0.2057, 0.8575, 0.1956], ["H", "2i", 0.1831, 0.6106, 0.9167], ["H", "2i", 0.2419, 0.8316, 0.8392], ["H", "2i", 0.2775, 0.074, 0.9477], ["H", "2i", 0.2772, 0.0059, 0.4305], ["H", "2i", 0.316, 0.49, 0.168], ["H", "2i", 0.3434, 0.4699, 0.4614], ["Cu", "2i", 0.2751, 0.2987, 0.7495], ["C", "2i", 0.0319, 0.7668, 0.6346], ["C", "2i", 0.0731, 0.3641, 0.3937], ["C", "2i", 0.2123, 0.8598, 0.1179], ["C", "2i", 0.1998, 0.7192, 0.9588], ["C", "2i", 0.2269, 0.1099, 0.4223], ["C", "2i", 0.2415, 0.9846, 0.0795], ["C", "2i", 0.2314, 0.8415, 0.918], ["C", "2i", 0.2526, 0.9762, 0.9783], ["C", "2i", 0.2593, 0.3681, 0.4378], ["C", "2i", 0.3358, 0.2394, 0.452], ["O", "2i", 0.1791, 0.515, 0.1603], ["Br", "2i", 0.0254, 0.7466, 0.3543], ["Br", "2i", 0.3202, 0.3472, 0.9212], ["Br", "2i", 0.3742, 0.0562, 0.7197], ["Br", "2i", 0.3831, 0.5311, 0.7175], ["Cl", "2i", 0.2663, 0.1494, 0.157], ["Cl", "2i", 0.4378, 0.7603, 0.4911]], "relaxed_in": "r²SCAN+rVV10", "starting_structure": "a measured one from the Crystallography Open Database"}, "values": {"mean_charges_e": {"N": -1.36, "H": 0.29, "Cu": 0.8, "C": 0.24, "O": -1.2, "Br": -0.58, "Cl": -0.2}, "charges_of_unlike_sites_e": {"H1": 0.5, "H2": 0.14, "H3": 0.15, "H4": 0.59, "H5": 0.56, "H6": 0.15, "H7": 0.18, "H8": 0.11, "H9": 0.15, "H10": 0.17, "H11": 0.6, "H12": 0.13, "C1": 0.48, "C2": 0.04, "C3": 0.56, "C4": 0.51, "C5": 0.55, "C6": 0.1, "C7": 0.03, "C8": 0.0, "C9": 0.03, "C10": 0.13, "Br1": -0.62, "Br2": -0.54, "Br3": -0.58, "Br4": -0.58}, "mean_basin_volumes_Å3": {"N": 13.3, "H": 4.6, "Cu": 14.4, "C": 10.4, "O": 20.3, "Br": 37.9, "Cl": 29.1}}, "ground_state": {"method": "r²SCAN+rVV10", "program": "our DFT code", "energy_above_hull_meV_per_atom": 200, "magnetic_order": "ferromagnetic", "kind_of_order_is_decided_in_this_method": false}, "notes_on_the_results": {"notes": ["The remaining notes are on the crystal's structure and ground state.", "Its volume ends 6% smaller than in the measured structure from which it began. The calculation leaves out thermal and zero-point expansion.", "The magnetic order is undecided, since the lowest states are too close to rank with confidence."]}, "run_times": {"this_property": ["Our DFT code, r²SCAN+rVV10 single point with Bader charges (64 atoms, 48 k-points, spin-polarised): 3.0 min on 16 vCPUs (Intel Xeon)."]}}